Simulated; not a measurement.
{"formula": "AgAlS2", "space_group": "R3m", "property": "relaxed structure and formation energy", "method": {"name": "r²SCAN", "program": "dft", "known_error": "On compounds other than oxides and halides in our tests, it missed measured formation enthalpies by 0.06 eV per atom and volumes by 1.6% on average. Its competing phases and elements may have used any of our builds. Put on one zero, their energies agreed within 0.13 meV per atom in nine of ten, but about one magnetic run in fifty ended in another state."}, "notes": ["A learned potential took the relaxation's first steps, and DFT finished it. No distortion of lower symmetry was looked for, except any that an order of spins or orbitals brings, so the crystal may be unstable against one.", "The hull is built from a list of measured and predicted phases of these elements, in the same method. Most of those were relaxed by a learned potential and then loosely by DFT, which in a few left the potential's cell as it was.", "In our tests the cohesive energies of 22 transition metals missed by 0.4 eV per atom on average, and a compound carries its elements' errors in proportion.", "A label such as S1 counts that element's sites, in the structure's order.", "The formation energy is relative to fcc Ag, fcc Al and orthorhombic S₈.", "r²SCAN puts Cu's and Ag's filled d levels too high, so such a compound's gap is typically 0.6 to 1.1 eV too narrow, and can close."], "structure": {"cell": {"a": 3.517, "c": 20.664}, "sites": [["Ag", "3a", 0, 0, 0], ["Al", "3a", 0, 0, 0.1563], ["S", "3a", 0, 0, 0.4226], ["S", "3a", 0, 0, 0.8832]], "relaxed_in": "r²SCAN", "before_relaxation": {"source": "a calculated one from the Materials Project", "space_group": "R3m", "cell": {"a": 3.545, "c": 20.799}, "sites": [["Ag", "3a", 0, 0, 0], ["Al", "3a", 0, 0, 0.1563], ["S", "3a", 0, 0, 0.423], ["S", "3a", 0, 0, 0.883]]}}, "values": {"formation_energy_eV_per_atom": -0.823, "energy_above_hull_meV_per_atom": 89, "cohesive_energy_eV_per_atom": 3.92, "band_gap_eV": 2.17, "gap_is_direct": false, "least_direct_gap_eV": 2.24, "density_g_per_cm3": 4.48, "volume_Å3_per_atom": 18.45, "magnetic_order": "none", "dimensions_of_bonding": 3, "is_polar": true, "nearest_neighbours_Å": {"Al–S": 2.38, "Ag–S": 2.41}, "neighbours": {"Ag": "4 S (1 at 2.41 and 3 at 2.74 Å) [AgS₄, with angles of 80 and 132°]", "Al": "6 S (3 at 2.38 and 3 at 2.46 Å) [AlS₆ octahedron, angles 87 to 95°]", "S1": "3 Al at 2.46 Å and 3 Ag at 2.74 Å", "S2": "3 Al at 2.38 Å and 1 Ag at 2.41 Å"}, "shortest_distances_of_other_pairs_Å": {"Ag–Al": 3.23, "Ag–Ag": 3.52, "Al–Al": 3.52}, "lowest_mixture_of_other_formulas": [{"formula": "Al2S3", "space_group": "I4_1/amd", "share_of_atoms": 0.556, "formation_energy_eV_per_atom": -1.244, "structure_is_from": "the Materials Project"}, {"formula": "Ag9AlS6", "space_group": "P1", "share_of_atoms": 0.444, "formation_energy_eV_per_atom": -0.32, "structure_is_from": "Alexandria"}], "energy_above_that_mixture_meV_per_atom": 10}, "measured": ["Measured on AgAlS2 (chalcopyrite, I-42d): band gap 3.13 eV.", "Measured on AgAlS2 (I-42d): band gap 3.13 eV (single crystal, room-temperature gap).", "Measured on AgAlS2 (chalcopyrite, I-42d): density 3.94 g/cm³.", "Measured on AlAgS2 (P3m1): volume 18.14 Å³/atom (diffraction)."], "notes_on_the_results": {"notes": ["Through its 4 S, Ag shares a face with 1 Al, and corners with 6 Ag (Ag–S–Ag 80°) and 9 Al. Through its 6 S, Al shares a face with 1 Ag, edges with 6 Al, and corners with 9 Ag.", "The crystal lies 89 meV per atom above another structure of this formula, a measured one (COD 1509153) in space group I-42d. That structure has a formation energy of −0.913 eV per atom and 21.3 Å³ per atom, and is listed with 8 atoms in its primitive cell. On its own mesh of k-points, that structure's gap is 2.5 eV in r²SCAN.", "No moments survive from a start with parallel spins.", "The band gap is indirect, from a point near k = (0, 0.14, 0.67) to Γ. The least direct gap lies at Γ. Here k is in the reciprocal axes of the conventional cell."]}, "run_times": {"relaxation_and_ground_state": ["The learned potential PET-MAD, first guess at the structure, which DFT may not use (4 atoms): 13 s on 4 vCPUs (AMD EPYC).", "r²SCAN single point, 2 runs (4 atoms): 5 s (578 k-points) and 9 s (196 k-points, spin-polarised) on 4 vCPUs (Intel Xeon).", "r²SCAN relaxation (4 atoms, 196 k-points, 5 steps): 9 s on 4 vCPUs (Intel Xeon).", "r²SCAN single point with band energies, 2 runs (4 atoms, 196 k-points): 6 s (bands at 45 k-points) and 7 s (bands at 95 k-points) on 4 vCPUs (Intel Xeon).", "Together these used 3.3 vCPU-minutes."]}}